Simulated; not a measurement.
{"formula": "MnSi(BO3)2", "space_group": "R-3", "property": "effective masses", "method": {"name": "r²SCAN+U without spin–orbit coupling or phonons, as the bare bands' conductivity masses, averaged over each edge's carriers at 300 K", "program": "The DFT code and BoltzTraP2 26.3.1"}, "notes": ["A carrier's mass is the harmonic mean over directions.", "The distance to the next band is the least at one k-point, among the states within 0.1 eV of the edge.", "The masses are averaged over magnetic domains.", "The moments are held in their order, which a real crystal may have lost at 300 K. Another order, even of nearly the same energy, can halve or double a heavy mass.", "These masses can depend strongly on the U, and with the same U two codes differed by a quarter in one of our tests. Real carriers in such a crystal may hop as small polarons, which are left out.", "The remaining notes are on the crystal's structure and ground state.", "In our tests on oxides of divalent Mn or Ni, the gap in r²SCAN with a U was mostly too narrow, by up to 1.8 eV.", "r²SCAN+U can choose the wrong magnetic order, or give one to a crystal that really has none."], "caution": "Some of these results are doubtful; see the notes after them.", "structure": {"cell": {"a": 4.546, "c": 14.534}, "sites": [["Mn", "3a", 0, 0, 0], ["Si", "3b", 0, 0, 0.5], ["B", "6c", 0, 0, 0.2357], ["O", "18f", 0.0106, 0.3901, 0.9053]], "relaxed_in": "r²SCAN+U (U = 1.7 eV on Mn)", "starting_structure": "a calculated one from the Open Quantum Materials Database"}, "values": {"electron_mass_mₑ": 9.2, "electron_masses_by_direction_mₑ": {"in the ab plane": 10, "along c": 8.0}, "electron_density_of_states_mass_mₑ": 11, "effective_density_of_conduction_states_at_300_K_per_cm3": 9.3e+20, "distance_to_the_next_conduction_band_of_its_spin_eV": 0.01, "hole_mass_mₑ": 5.3, "hole_masses_by_direction_mₑ": {"in the ab plane": 4.3, "along c": 10}, "hole_density_of_states_mass_mₑ": 15, "effective_density_of_valence_states_at_300_K_per_cm3": 1.5e+21, "distance_to_the_next_valence_band_of_its_spin_eV": 0.0}, "ground_state": {"method": "r²SCAN+U", "program": "dft", "energy_above_hull_meV_per_atom": 59, "magnetic_order": "antiferromagnetic"}, "notes_on_the_results": {"notes": ["The magnetic cell is twice as large as the crystal's primitive cell. That folds the bands, so the next band can be the same one, brought from another wavevector."], "on_the_method": {"known_error": "We have no test on magnets or on bands as narrow as its electrons' and holes', whose masses depend strongly on the functional and the U, and whose real carriers often hop as small polarons."}}, "run_times": {"this_property": ["r²SCAN+U single point with band energies, 6 runs (20 atoms, 256 k-points, spin-polarised): from 19 s (bands at 1 k-point) to 47 s (bands at 320 k-points) on 16 vCPUs (AMD EPYC), summing to 3.2 min.", "BoltzTraP2, band interpolation and Boltzmann transport (20 atoms, 12 bands, 455 irreducible k-points): 13 s on 4 vCPUs (Intel Xeon).", "Together these used 52 vCPU-minutes."]}}